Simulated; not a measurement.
{"material": "amorphous Al₀.₇Ba₀.₃O₁.₃₅ on 4H-SiC", "family": "amorphous insulators on GaN and silicon carbide", "design": {"channel": "4H-SiC", "host": "Al", "guest": "Ba", "share": 0.3, "nitrogen": 0}, "what": "one periodic stack of amorphous Al₀.₇Ba₀.₃O₁.₃₅ and 4H-SiC(0001), with two interfaces", "formula": "Al30Ba13C120H24O70Si120", "method": "Quenched from the melt with the learned potential PET-MAD, and partly relaxed in r²SCAN with the channel's inner planes held. The barriers use this stack's line-up, HSE06 edges for the channel, and dielectric-dependent PBE0 edges for the vibrating glass. The channel is two mirrored halves, whose backs are capped with hydrogen and face each other across a gap.", "check_against_measurements": {"summary": "Barriers for holes were compared with 18 photoemission values from three groups, mostly of simple oxides on GaN. A change of insulator within one group's values was 0.63 eV off, against 1.03 eV for predicting no change, but among the metal oxides alone it was hardly better than predicting no change. Barriers for electrons failed the same check (1.6 eV off, no better than no change), and oxynitrides, the interface's own dipole and the other properties are unchecked.", "properties": {"barrier for holes": {"bar": "missed, with an error in a change of 0.63 eV, where 0.5 was allowed and predicting no change gives 1.03", "least_change_taken_as_resolved": "0.65 eV"}}, "failed": {"barrier for electrons": "an error in a change of 1.63 eV, against a bar of 0.50 and 1.60 for predicting no change"}}, "known_limit": "Against 12 measured cases on GaN and SiC, ten of this method's conduction edges were within about 0.8 eV, as often high as low. MgO's was about 3 eV too low, and that of an oxide of Al and Ti 1.5 eV too high. So a change in the barrier for electrons between insulators was no better than predicting none.", "caveats": ["By our own rule, a cell is partly crystallised if its cations' strongest Bragg peak is over half a perfect crystal's. Glassy ones have 0.15 to 0.4 of it, and some lie between.", "The hybrid's gaps of these glasses can miss those of real films by about 2 eV either way. Silica's is 9.9 eV against a measured 8.9 (Afanas'ev and Stesmans, 2000), and MgO's barriers on GaN are 2.3 eV for holes and 0.1 for electrons, against a measured 1.2 and 2.8 (Supardan and colleagues, 2019)."], "against_photoemission": "This very pair wasn't compared. In the check's Al₂O₃ on 4H-SiC, the insulator's conduction edge over the channel's valence edge is 0.82 eV below one group's measured value, and the barrier for holes is 0.71 eV above one group's measured value. This design may miss by another amount.", "quench_ps": 13.8, "partly_crystallised": false, "strongest_bragg_peak_of_the_cations": 0.219, "barriers_ev": {"electrons": 0.799, "holes": 2.704}, "r2scan_gap_at_one_k_point_ev": 2.55, "largest_force_left_ev_angstrom": 0.106, "structure_from_learned_potential": {"lattice_angstrom": [[9.228, 5.328, 0.0], [-9.228, 5.328, 0.0], [0.0, 0.0, 47.402]], "sites_fractional": [["Si", 0.0064, 0.5073, 0.5773], ["Si", 0.1722, 0.8416, 0.5786], ["Si", 0.0002, 0.0014, 0.5783], ["Si", 0.1712, 0.3396, 0.578], ["Si", 0.3373, 0.6674, 0.5795], ["Si", 0.3331, 0.1673, 0.5771], ["Si", 0.4991, 0.501, 0.5773], ["Si", 0.6687, 0.8379, 0.5793], ["Si", 0.5026, 0.0042, 0.5773], ["Si", 0.6636, 0.3361, 0.5802], ["Si", 0.8353, 0.669, 0.5785], ["Si", 0.847, 0.1783, 0.5794], ["C", 0.1727, 0.6743, 0.5655], ["C", 0.3361, 0.0041, 0.564], ["C", 0.1667, 0.1691, 0.5656], ["C", 0.3352, 0.5025, 0.5641], ["C", 0.5024, 0.836, 0.5657], ["C", 0.5002, 0.3345, 0.5646], ["C", 0.668, 0.6696, 0.5655], ["C", 0.8355, 0.0052, 0.5655], ["C", 0.6735, 0.1729, 0.5667], ["C", 0.8333, 0.5011, 0.5662], ["C", 0.0025, 0.8357, 0.5651], ["C", 0.0067, 0.3405, 0.5641], ["Si", 0.1681, 0.6683, 0.5254], ["Si", 0.3335, 0.0003, 0.5246], ["Si", 0.1664, 0.1671, 0.5252], ["Si", 0.3333, 0.5004, 0.5248], ["Si", 0.5003, 0.8333, 0.5255], ["Si", 0.5002, 0.3334, 0.5249], ["Si", 0.6668, 0.6673, 0.5254], ["Si", 0.8334, 0.0009, 0.5254], ["Si", 0.6683, 0.1682, 0.5258], ["Si", 0.8327, 0.4998, 0.5256], ["Si", 0.0004, 0.8336, 0.5252], ["Si", 0.0011, 0.3343, 0.5248], ["C", 0.1667, 0.5, 0.5118], ["C", 0.3333, 0.8333, 0.5118], ["C", 0.1667, 1.0, 0.5118], ["C", 0.3333, 0.3333, 0.5118], ["C", 0.5, 0.6667, 0.5118], ["C", 0.5, 0.1667, 0.5118], ["C", 0.6667, 0.5, 0.5118], ["C", 0.8333, 0.8333, 0.5118], ["C", 0.6667, 1.0, 0.5118], ["C", 0.8333, 0.3333, 0.5118], ["C", 0.0, 0.6667, 0.5118], ["C", 0.0, 0.1667, 0.5118], ["Si", 0.1667, 0.5, 0.4719], ["Si", 0.3333, 0.8333, 0.4719], ["Si", 0.1667, 1.0, 0.4719], ["Si", 0.3333, 0.3333, 0.4719], ["Si", 0.5, 0.6667, 0.4719], ["Si", 0.5, 0.1667, 0.4719], ["Si", 0.6667, 0.5, 0.4719], ["Si", 0.8333, 0.8333, 0.4719], ["Si", 0.6667, 1.0, 0.4719], ["Si", 0.8333, 0.3333, 0.4719], ["Si", 0.0, 0.6667, 0.4719], ["Si", 0.0, 0.1667, 0.4719], ["C", 0.1667, 0.6667, 0.4586], ["C", 0.3333, 0.0, 0.4586], ["C", 0.1667, 0.1667, 0.4586], ["C", 0.3333, 0.5, 0.4586], ["C", 0.5, 0.8333, 0.4586], ["C", 0.5, 0.3333, 0.4586], ["C", 0.6667, 0.6667, 0.4586], ["C", 0.8333, 0.0, 0.4586], ["C", 0.6667, 0.1667, 0.4586], ["C", 0.8333, 0.5, 0.4586], ["C", 0.0, 0.8333, 0.4586], ["C", 0.0, 0.3333, 0.4586], ["Si", 0.1667, 0.6667, 0.4188], ["Si", 0.3333, 0.0, 0.4188], ["Si", 0.1667, 0.1667, 0.4188], ["Si", 0.3333, 0.5, 0.4188], ["Si", 0.5, 0.8333, 0.4188], ["Si", 0.5, 0.3333, 0.4188], ["Si", 0.6667, 0.6667, 0.4188], ["Si", 0.8333, 0.0, 0.4188], ["Si", 0.6667, 0.1667, 0.4188], ["Si", 0.8333, 0.5, 0.4188], ["Si", 0.0, 0.8333, 0.4188], ["Si", 0.0, 0.3333, 0.4188], ["C", 1.0, 0.5, 0.4056], ["C", 0.1667, 0.8333, 0.4056], ["C", 0.0, 0.0, 0.4056], ["C", 0.1667, 0.3333, 0.4056], ["C", 0.3333, 0.6667, 0.4056], ["C", 0.3333, 0.1667, 0.4056], ["C", 0.5, 0.5, 0.4056], ["C", 0.6667, 0.8333, 0.4056], ["C", 0.5, 1.0, 0.4056], ["C", 0.6667, 0.3333, 0.4056], ["C", 0.8333, 0.6667, 0.4056], ["C", 0.8333, 0.1667, 0.4056], ["Si", 1.0, 0.5, 0.3657], ["Si", 0.1667, 0.8333, 0.3657], ["Si", 0.0, 0.0, 0.3657], ["Si", 0.1667, 0.3333, 0.3657], ["Si", 0.3333, 0.6667, 0.3657], ["Si", 0.3333, 0.1667, 0.3657], ["Si", 0.5, 0.5, 0.3657], ["Si", 0.6667, 0.8333, 0.3657], ["Si", 0.5, 1.0, 0.3657], ["Si", 0.6667, 0.3333, 0.3657], ["Si", 0.8333, 0.6667, 0.3657], ["Si", 0.8333, 0.1667, 0.3657], ["C", 0.1667, 0.6667, 0.3524], ["C", 0.3333, 0.0, 0.3524], ["C", 0.1667, 0.1667, 0.3524], ["C", 0.3333, 0.5, 0.3524], ["C", 0.5, 0.8333, 0.3524], ["C", 0.5, 0.3333, 0.3524], ["C", 0.6667, 0.6667, 0.3524], ["C", 0.8333, 0.0, 0.3524], ["C", 0.6667, 0.1667, 0.3524], ["C", 0.8333, 0.5, 0.3524], ["C", 0.0, 0.8333, 0.3524], ["C", 0.0, 0.3333, 0.3524], ["H", 0.1667, 0.6667, 0.3298], ["H", 0.3333, 0.0, 0.3298], ["H", 0.1667, 0.1667, 0.3298], ["H", 0.3333, 0.5, 0.3298], ["H", 0.5, 0.8333, 0.3298], ["H", 0.5, 0.3333, 0.3298], ["H", 0.6667, 0.6667, 0.3298], ["H", 0.8333, 0.0, 0.3298], ["H", 0.6667, 0.1667, 0.3298], ["H", 0.8333, 0.5, 0.3298], ["H", 0.0, 0.8333, 0.3298], ["H", 0.0, 0.3333, 0.3298], ["Si", 0.002, 0.5057, 0.0], ["Si", 0.1644, 0.8348, 0.9997], ["Si", 0.0006, 0.0014, 0.9997], ["Si", 0.1642, 0.3335, 0.9997], ["Si", 0.3335, 0.6726, 0.9996], ["Si", 0.3299, 0.1691, 0.9995], ["Si", 0.5004, 0.5041, 0.0006], ["Si", 0.668, 0.8353, 0.0003], ["Si", 0.5048, 0.0032, 0.9991], ["Si", 0.6597, 0.3312, 0.0013], ["Si", 0.8311, 0.6682, 0.0], ["Si", 0.8348, 0.174, 0.0002], ["C", 0.1669, 0.6704, 0.0133], ["C", 0.3355, 0.0026, 0.0114], ["C", 0.1653, 0.1682, 0.0132], ["C", 0.3312, 0.5029, 0.0123], ["C", 0.5008, 0.837, 0.0135], ["C", 0.4966, 0.3344, 0.0141], ["C", 0.6666, 0.6692, 0.0138], ["C", 0.8349, 0.0055, 0.0122], ["C", 0.6668, 0.1682, 0.0133], ["C", 0.8306, 0.4993, 0.0123], ["C", 0.999, 0.8349, 0.0139], ["C", 0.0002, 0.3372, 0.0136], ["Si", 0.1667, 0.6673, 0.0531], ["Si", 0.3339, 0.0004, 0.0524], ["Si", 0.1665, 0.1669, 0.053], ["Si", 0.3328, 0.5005, 0.0527], ["Si", 0.4999, 0.834, 0.0531], ["Si", 0.4992, 0.3334, 0.0534], ["Si", 0.6668, 0.6672, 0.0532], ["Si", 0.8338, 0.0011, 0.0528], ["Si", 0.6666, 0.1665, 0.0534], ["Si", 0.8329, 0.5, 0.0528], ["Si", 0.9998, 0.8336, 0.0532], ["Si", 0.0, 0.3339, 0.0532], ["C", 0.1667, 0.5, 0.0663], ["C", 0.3333, 0.8333, 0.0663], ["C", 0.1667, 1.0, 0.0663], ["C", 0.3333, 0.3333, 0.0663], ["C", 0.5, 0.6667, 0.0663], ["C", 0.5, 0.1667, 0.0663], ["C", 0.6667, 0.5, 0.0663], ["C", 0.8333, 0.8333, 0.0663], ["C", 0.6667, 1.0, 0.0663], ["C", 0.8333, 0.3333, 0.0663], ["C", 0.0, 0.6667, 0.0663], ["C", 0.0, 0.1667, 0.0663], ["Si", 0.1667, 0.5, 0.1062], ["Si", 0.3333, 0.8333, 0.1062], ["Si", 0.1667, 1.0, 0.1062], ["Si", 0.3333, 0.3333, 0.1062], ["Si", 0.5, 0.6667, 0.1062], ["Si", 0.5, 0.1667, 0.1062], ["Si", 0.6667, 0.5, 0.1062], ["Si", 0.8333, 0.8333, 0.1062], ["Si", 0.6667, 1.0, 0.1062], ["Si", 0.8333, 0.3333, 0.1062], ["Si", 0.0, 0.6667, 0.1062], ["Si", 0.0, 0.1667, 0.1062], ["C", 0.1667, 0.6667, 0.1195], ["C", 0.3333, 0.0, 0.1195], ["C", 0.1667, 0.1667, 0.1195], ["C", 0.3333, 0.5, 0.1195], ["C", 0.5, 0.8333, 0.1195], ["C", 0.5, 0.3333, 0.1195], ["C", 0.6667, 0.6667, 0.1195], ["C", 0.8333, 0.0, 0.1195], ["C", 0.6667, 0.1667, 0.1195], ["C", 0.8333, 0.5, 0.1195], ["C", 0.0, 0.8333, 0.1195], ["C", 0.0, 0.3333, 0.1195], ["Si", 0.1667, 0.6667, 0.1594], ["Si", 0.3333, 0.0, 0.1594], ["Si", 0.1667, 0.1667, 0.1594], ["Si", 0.3333, 0.5, 0.1594], ["Si", 0.5, 0.8333, 0.1594], ["Si", 0.5, 0.3333, 0.1594], ["Si", 0.6667, 0.6667, 0.1594], ["Si", 0.8333, 0.0, 0.1594], ["Si", 0.6667, 0.1667, 0.1594], ["Si", 0.8333, 0.5, 0.1594], ["Si", 0.0, 0.8333, 0.1594], ["Si", 0.0, 0.3333, 0.1594], ["C", 1.0, 0.5, 0.1725], ["C", 0.1667, 0.8333, 0.1725], ["C", 0.0, 0.0, 0.1725], ["C", 0.1667, 0.3333, 0.1725], ["C", 0.3333, 0.6667, 0.1725], ["C", 0.3333, 0.1667, 0.1725], ["C", 0.5, 0.5, 0.1725], ["C", 0.6667, 0.8333, 0.1725], ["C", 0.5, 1.0, 0.1725], ["C", 0.6667, 0.3333, 0.1725], ["C", 0.8333, 0.6667, 0.1725], ["C", 0.8333, 0.1667, 0.1725], ["Si", 1.0, 0.5, 0.2125], ["Si", 0.1667, 0.8333, 0.2125], ["Si", 0.0, 0.0, 0.2125], ["Si", 0.1667, 0.3333, 0.2125], ["Si", 0.3333, 0.6667, 0.2125], ["Si", 0.3333, 0.1667, 0.2125], ["Si", 0.5, 0.5, 0.2125], ["Si", 0.6667, 0.8333, 0.2125], ["Si", 0.5, 1.0, 0.2125], ["Si", 0.6667, 0.3333, 0.2125], ["Si", 0.8333, 0.6667, 0.2125], ["Si", 0.8333, 0.1667, 0.2125], ["C", 0.1667, 0.6667, 0.2258], ["C", 0.3333, 0.0, 0.2258], ["C", 0.1667, 0.1667, 0.2258], ["C", 0.3333, 0.5, 0.2258], ["C", 0.5, 0.8333, 0.2258], ["C", 0.5, 0.3333, 0.2258], ["C", 0.6667, 0.6667, 0.2258], ["C", 0.8333, 0.0, 0.2258], ["C", 0.6667, 0.1667, 0.2258], ["C", 0.8333, 0.5, 0.2258], ["C", 0.0, 0.8333, 0.2258], ["C", 0.0, 0.3333, 0.2258], ["H", 0.1667, 0.6667, 0.2483], ["H", 0.3333, 0.0, 0.2483], ["H", 0.1667, 0.1667, 0.2483], ["H", 0.3333, 0.5, 0.2483], ["H", 0.5, 0.8333, 0.2483], ["H", 0.5, 0.3333, 0.2483], ["H", 0.6667, 0.6667, 0.2483], ["H", 0.8333, 0.0, 0.2483], ["H", 0.6667, 0.1667, 0.2483], ["H", 0.8333, 0.5, 0.2483], ["H", 0.0, 0.8333, 0.2483], ["H", 0.0, 0.3333, 0.2483], ["O", 0.4887, 0.3469, 0.9156], ["O", 0.5191, 0.0994, 0.7871], ["O", 0.6346, 0.3329, 0.6149], ["Ba", 0.134, 0.1579, 0.919], ["Ba", 0.8507, 0.5774, 0.8437], ["O", 0.1754, 0.797, 0.7381], ["O", 0.6242, 0.299, 0.9665], ["Al", 0.4608, 0.81, 0.6747], ["O", 0.8197, 0.9092, 0.7163], ["O", 0.9013, 0.8391, 0.8589], ["O", 0.1872, 0.4186, 0.787], ["O", 0.3264, 0.4544, 0.7114], ["Al", 0.5349, 0.2704, 0.7882], ["O", 0.6816, 0.3357, 0.8713], ["O", 0.1479, 0.8309, 0.9654], ["O", 0.9108, 0.3858, 0.6593], ["O", 0.0715, 0.9991, 0.7572], ["O", 0.4453, 0.6343, 0.6671], ["O", 0.4793, 0.4794, 0.612], ["Al", 0.5829, 0.1118, 0.752], ["O", 0.0054, 0.991, 0.9653], ["Al", 0.7722, 0.8632, 0.8394], ["Al", 0.0799, 0.4054, 0.8763], ["O", 0.1801, 0.4591, 0.659], ["O", 0.8585, 0.0109, 0.8159], ["Ba", 0.1233, 0.2554, 0.742], ["Al", 0.7766, 0.4699, 0.7691], ["O", 0.6412, 0.3043, 0.7515], ["O", 0.3444, 0.649, 0.6132], ["Al", 0.6629, 0.4232, 0.9018], ["Al", 0.0087, 0.6242, 0.7278], ["O", 0.6992, 0.5627, 0.7524], ["Ba", 0.1854, 0.646, 0.7944], ["O", 0.5042, 0.4939, 0.9667], ["Al", 0.4687, 0.4809, 0.6879], ["O", 0.3321, 0.1621, 0.6124], ["Al", 0.3478, 0.5139, 0.6353], ["O", 0.7066, 0.0546, 0.7466], ["Al", 0.5129, 0.8284, 0.9501], ["O", 0.3919, 0.3771, 0.6567], ["O", 0.3466, 0.6987, 0.9652], ["Ba", 0.174, 0.6925, 0.9191], ["Al", 0.8155, 0.7718, 0.6961], ["O", 0.2132, 0.361, 0.8678], ["Al", 0.3996, 0.1349, 0.6977], ["O", 0.0152, 0.8285, 0.9156], ["Al", 0.6653, 0.4558, 0.7203], ["Ba", 0.6846, 0.1466, 0.6484], ["O", 0.8398, 0.6819, 0.6132], ["Al", 0.0298, 0.3814, 0.632], ["O", 0.2119, 0.0554, 0.7035], ["O", 0.0196, 0.5131, 0.6115], ["O", 0.8211, 0.9225, 0.9093], ["Al", 0.2568, 0.5511, 0.6929], ["O", 0.9616, 0.7566, 0.7124], ["O", 0.0159, 0.5065, 0.9655], ["O", 0.6882, 0.1034, 0.9104], ["Ba", 0.4644, 0.561, 0.7757], ["Al", 0.7553, 0.0291, 0.7123], ["Al", 0.6808, 0.1889, 0.9444], ["O", 0.9874, 0.9881, 0.6129], ["O", 0.4031, 0.7781, 0.7647], ["Al", 0.4864, 0.3386, 0.9517], ["O", 0.6264, 0.9541, 0.6854], ["O", 0.1736, 0.3516, 0.6134], ["O", 0.3449, 0.8593, 0.6584], ["O", 0.3988, 0.3056, 0.7934], ["Al", 0.0094, 0.3561, 0.9499], ["O", 0.6535, 0.6943, 0.8234], ["Ba", 0.4722, 0.5936, 0.8714], ["O", 0.4981, 0.3258, 0.7051], ["Al", 0.6736, 0.9363, 0.8983], ["O", 0.3316, 0.1851, 0.9649], ["O", 0.3578, 0.7341, 0.7057], ["O", 0.6579, 0.5939, 0.6973], ["O", 0.1396, 0.3207, 0.9653], ["Ba", 0.1225, 0.1366, 0.6566], ["Al", 0.8635, 0.7976, 0.895], ["Ba", 0.0335, 0.6811, 0.6521], ["O", 0.6602, 0.835, 0.9664], ["O", 0.4938, 0.0091, 0.6114], ["Al", 0.7808, 0.2694, 0.8904], ["O", 0.1878, 0.8652, 0.6133], ["Al", 0.1113, 0.9212, 0.7291], ["O", 0.8406, 0.6776, 0.966], ["Ba", 0.8096, 0.8652, 0.7699], ["O", 0.766, 0.3571, 0.9218], ["O", 0.8955, 0.2077, 0.7036], ["Ba", 0.152, 0.2162, 0.8198], ["Al", 0.8318, 0.8314, 0.6272], ["O", 0.4246, 0.1399, 0.6592], ["O", 0.8373, 0.2062, 0.9643], ["O", 0.4477, 0.0342, 0.7246], ["Al", 0.4729, 0.3174, 0.6305], ["O", 0.0484, 0.3738, 0.9144], ["O", 0.1172, 0.5809, 0.8683], ["Al", 0.9233, 0.3788, 0.6954], ["O", 0.8328, 0.4651, 0.7111], ["O", 0.8853, 0.2097, 0.6136], ["Al", 0.3564, 0.8353, 0.7344], ["O", 0.5361, 0.0095, 0.963], ["Ba", 0.7048, 0.124, 0.8262], ["Al", 0.3501, 0.9831, 0.6332], ["O", 0.0886, 0.5244, 0.7093], ["O", 0.5039, 0.8072, 0.9138], ["O", 0.7323, 0.6064, 0.8931], ["O", 0.6841, 0.8413, 0.6139], ["O", 0.8788, 0.8368, 0.6623], ["O", 0.9016, 0.2741, 0.8654], ["Al", 0.9902, 0.8287, 0.9519], ["O", 0.6566, 0.9022, 0.8617], ["O", 0.9597, 0.5609, 0.7635], ["O", 0.7103, 0.3986, 0.8027]]}, "structure_after_r2scan": {"lattice_angstrom": [[9.228, 5.328, 0.0], [-9.228, 5.328, 0.0], [0.0, 0.0, 47.402]], "sites_fractional": [["Si", 0.0027, 0.5011, 0.5776], ["Si", 0.1668, 0.8353, 0.5788], ["Si", 0.9962, 0.9964, 0.5789], ["Si", 0.1674, 0.3348, 0.5773], ["Si", 0.3335, 0.6642, 0.5781], ["Si", 0.3303, 0.1642, 0.577], ["Si", 0.4963, 0.5011, 0.576], ["Si", 0.6663, 0.8341, 0.5791], ["Si", 0.4959, 0.9968, 0.5782], ["Si", 0.6633, 0.3332, 0.5794], ["Si", 0.8322, 0.6649, 0.5779], ["Si", 0.8415, 0.1717, 0.5794], ["C", 0.1679, 0.6693, 0.5653], ["C", 0.3322, 0.9997, 0.5644], ["C", 0.1631, 0.1645, 0.5655], ["C", 0.3314, 0.499, 0.5633], ["C", 0.5001, 0.8329, 0.5654], ["C", 0.4987, 0.3333, 0.5644], ["C", 0.6658, 0.6669, 0.5649], ["C", 0.8329, 0.0014, 0.5655], ["C", 0.6677, 0.1667, 0.5672], ["C", 0.8322, 0.498, 0.5658], ["C", 0.9996, 0.8325, 0.5651], ["C", 0.0021, 0.3352, 0.5641], ["Si", 0.167, 0.6674, 0.5254], ["Si", 0.3328, 0.9995, 0.5249], ["Si", 0.1654, 0.1659, 0.5252], ["Si", 0.3326, 0.4997, 0.5244], ["Si", 0.5002, 0.8332, 0.5254], ["Si", 0.5, 0.3333, 0.5248], ["Si", 0.6665, 0.667, 0.5251], ["Si", 0.8332, 0.0004, 0.5255], ["Si", 0.6671, 0.1667, 0.5259], ["Si", 0.8328, 0.4994, 0.5254], ["Si", 0.0002, 0.8332, 0.5253], ["Si", 0.0004, 0.3334, 0.5248], ["C", 0.1667, 0.5, 0.5118], ["C", 0.3333, 0.8333, 0.5118], ["C", 0.1667, 1.0, 0.5118], ["C", 0.3333, 0.3333, 0.5118], ["C", 0.5, 0.6667, 0.5118], ["C", 0.5, 0.1667, 0.5118], ["C", 0.6667, 0.5, 0.5118], ["C", 0.8333, 0.8333, 0.5118], ["C", 0.6667, 1.0, 0.5118], ["C", 0.8333, 0.3333, 0.5118], ["C", 0.0, 0.6667, 0.5118], ["C", 0.0, 0.1667, 0.5118], ["Si", 0.1667, 0.5, 0.4719], ["Si", 0.3333, 0.8333, 0.4719], ["Si", 0.1667, 1.0, 0.4719], ["Si", 0.3333, 0.3333, 0.4719], ["Si", 0.5, 0.6667, 0.4719], ["Si", 0.5, 0.1667, 0.4719], ["Si", 0.6667, 0.5, 0.4719], ["Si", 0.8333, 0.8333, 0.4719], ["Si", 0.6667, 1.0, 0.4719], ["Si", 0.8333, 0.3333, 0.4719], ["Si", 0.0, 0.6667, 0.4719], ["Si", 0.0, 0.1667, 0.4719], ["C", 0.1667, 0.6667, 0.4586], ["C", 0.3333, 0.0, 0.4586], ["C", 0.1667, 0.1667, 0.4586], ["C", 0.3333, 0.5, 0.4586], ["C", 0.5, 0.8333, 0.4586], ["C", 0.5, 0.3333, 0.4586], ["C", 0.6667, 0.6667, 0.4586], ["C", 0.8333, 0.0, 0.4586], ["C", 0.6667, 0.1667, 0.4586], ["C", 0.8333, 0.5, 0.4586], ["C", 0.0, 0.8333, 0.4586], ["C", 0.0, 0.3333, 0.4586], ["Si", 0.1667, 0.6667, 0.4188], ["Si", 0.3333, 0.0, 0.4188], ["Si", 0.1667, 0.1667, 0.4188], ["Si", 0.3333, 0.5, 0.4188], ["Si", 0.5, 0.8333, 0.4188], ["Si", 0.5, 0.3333, 0.4188], ["Si", 0.6667, 0.6667, 0.4188], ["Si", 0.8333, 0.0, 0.4188], ["Si", 0.6667, 0.1667, 0.4188], ["Si", 0.8333, 0.5, 0.4188], ["Si", 0.0, 0.8333, 0.4188], ["Si", 0.0, 0.3333, 0.4188], ["C", 1.0, 0.5, 0.4056], ["C", 0.1667, 0.8333, 0.4056], ["C", 0.0, 0.0, 0.4056], ["C", 0.1667, 0.3333, 0.4056], ["C", 0.3333, 0.6667, 0.4056], ["C", 0.3333, 0.1667, 0.4056], ["C", 0.5, 0.5, 0.4056], ["C", 0.6667, 0.8333, 0.4056], ["C", 0.5, 1.0, 0.4056], ["C", 0.6667, 0.3333, 0.4056], ["C", 0.8333, 0.6667, 0.4056], ["C", 0.8333, 0.1667, 0.4056], ["Si", 1.0, 0.5, 0.3657], ["Si", 0.1667, 0.8333, 0.3657], ["Si", 0.0, 0.0, 0.3657], ["Si", 0.1667, 0.3333, 0.3657], ["Si", 0.3333, 0.6667, 0.3657], ["Si", 0.3333, 0.1667, 0.3657], ["Si", 0.5, 0.5, 0.3657], ["Si", 0.6667, 0.8333, 0.3657], ["Si", 0.5, 1.0, 0.3657], ["Si", 0.6667, 0.3333, 0.3657], ["Si", 0.8333, 0.6667, 0.3657], ["Si", 0.8333, 0.1667, 0.3657], ["C", 0.1667, 0.6667, 0.3524], ["C", 0.3333, 0.0, 0.3524], ["C", 0.1667, 0.1667, 0.3524], ["C", 0.3333, 0.5, 0.3524], ["C", 0.5, 0.8333, 0.3524], ["C", 0.5, 0.3333, 0.3524], ["C", 0.6667, 0.6667, 0.3524], ["C", 0.8333, 0.0, 0.3524], ["C", 0.6667, 0.1667, 0.3524], ["C", 0.8333, 0.5, 0.3524], ["C", 0.0, 0.8333, 0.3524], ["C", 0.0, 0.3333, 0.3524], ["H", 0.1667, 0.6667, 0.3298], ["H", 0.3333, 0.0, 0.3298], ["H", 0.1667, 0.1667, 0.3298], ["H", 0.3333, 0.5, 0.3298], ["H", 0.5, 0.8333, 0.3298], ["H", 0.5, 0.3333, 0.3298], ["H", 0.6667, 0.6667, 0.3298], ["H", 0.8333, 0.0, 0.3298], ["H", 0.6667, 0.1667, 0.3298], ["H", 0.8333, 0.5, 0.3298], ["H", 0.0, 0.8333, 0.3298], ["H", 0.0, 0.3333, 0.3298], ["Si", 0.0026, 0.5023, 0.9998], ["Si", 0.1647, 0.8323, 0.9997], ["Si", 0.0003, 0.998, 0.9998], ["Si", 0.1646, 0.3309, 0.9994], ["Si", 0.3332, 0.6693, 0.9999], ["Si", 0.331, 0.1672, 0.9994], ["Si", 0.5009, 0.5015, 1.0], ["Si", 0.6683, 0.8324, 0.0004], ["Si", 0.5043, 0.0012, 0.9995], ["Si", 0.6613, 0.3286, 0.0015], ["Si", 0.8315, 0.6651, 0.9998], ["Si", 0.8342, 0.1695, 0.0011], ["C", 0.1668, 0.6678, 0.0132], ["C", 0.3352, 0.0006, 0.0114], ["C", 0.1656, 0.1659, 0.0129], ["C", 0.3318, 0.5002, 0.012], ["C", 0.5008, 0.8345, 0.0135], ["C", 0.4978, 0.3327, 0.0139], ["C", 0.6668, 0.6663, 0.0135], ["C", 0.8349, 0.0021, 0.0125], ["C", 0.6669, 0.1656, 0.0138], ["C", 0.8317, 0.4971, 0.0122], ["C", 0.9992, 0.8322, 0.0139], ["C", 0.0006, 0.3344, 0.0135], ["Si", 0.1665, 0.6668, 0.053], ["Si", 0.3338, 1.0, 0.0525], ["Si", 0.1665, 0.1665, 0.0529], ["Si", 0.3328, 0.4999, 0.0526], ["Si", 0.4999, 0.8336, 0.0531], ["Si", 0.4993, 0.3333, 0.0533], ["Si", 0.6667, 0.6665, 0.0531], ["Si", 0.8339, 0.0004, 0.0529], ["Si", 0.6665, 0.166, 0.0535], ["Si", 0.8331, 0.4995, 0.0528], ["Si", 0.9997, 0.8331, 0.0531], ["Si", 0.0003, 0.3335, 0.0532], ["C", 0.1667, 0.5, 0.0663], ["C", 0.3333, 0.8333, 0.0663], ["C", 0.1667, 1.0, 0.0663], ["C", 0.3333, 0.3333, 0.0663], ["C", 0.5, 0.6667, 0.0663], ["C", 0.5, 0.1667, 0.0663], ["C", 0.6667, 0.5, 0.0663], ["C", 0.8333, 0.8333, 0.0663], ["C", 0.6667, 1.0, 0.0663], ["C", 0.8333, 0.3333, 0.0663], ["C", 0.0, 0.6667, 0.0663], ["C", 0.0, 0.1667, 0.0663], ["Si", 0.1667, 0.5, 0.1062], ["Si", 0.3333, 0.8333, 0.1062], ["Si", 0.1667, 1.0, 0.1062], ["Si", 0.3333, 0.3333, 0.1062], ["Si", 0.5, 0.6667, 0.1062], ["Si", 0.5, 0.1667, 0.1062], ["Si", 0.6667, 0.5, 0.1062], ["Si", 0.8333, 0.8333, 0.1062], ["Si", 0.6667, 1.0, 0.1062], ["Si", 0.8333, 0.3333, 0.1062], ["Si", 0.0, 0.6667, 0.1062], ["Si", 0.0, 0.1667, 0.1062], ["C", 0.1667, 0.6667, 0.1195], ["C", 0.3333, 0.0, 0.1195], ["C", 0.1667, 0.1667, 0.1195], ["C", 0.3333, 0.5, 0.1195], ["C", 0.5, 0.8333, 0.1195], ["C", 0.5, 0.3333, 0.1195], ["C", 0.6667, 0.6667, 0.1195], ["C", 0.8333, 0.0, 0.1195], ["C", 0.6667, 0.1667, 0.1195], ["C", 0.8333, 0.5, 0.1195], ["C", 0.0, 0.8333, 0.1195], ["C", 0.0, 0.3333, 0.1195], ["Si", 0.1667, 0.6667, 0.1594], ["Si", 0.3333, 0.0, 0.1594], ["Si", 0.1667, 0.1667, 0.1594], ["Si", 0.3333, 0.5, 0.1594], ["Si", 0.5, 0.8333, 0.1594], ["Si", 0.5, 0.3333, 0.1594], ["Si", 0.6667, 0.6667, 0.1594], ["Si", 0.8333, 0.0, 0.1594], ["Si", 0.6667, 0.1667, 0.1594], ["Si", 0.8333, 0.5, 0.1594], ["Si", 0.0, 0.8333, 0.1594], ["Si", 0.0, 0.3333, 0.1594], ["C", 1.0, 0.5, 0.1725], ["C", 0.1667, 0.8333, 0.1725], ["C", 0.0, 0.0, 0.1725], ["C", 0.1667, 0.3333, 0.1725], ["C", 0.3333, 0.6667, 0.1725], ["C", 0.3333, 0.1667, 0.1725], ["C", 0.5, 0.5, 0.1725], ["C", 0.6667, 0.8333, 0.1725], ["C", 0.5, 1.0, 0.1725], ["C", 0.6667, 0.3333, 0.1725], ["C", 0.8333, 0.6667, 0.1725], ["C", 0.8333, 0.1667, 0.1725], ["Si", 1.0, 0.5, 0.2125], ["Si", 0.1667, 0.8333, 0.2125], ["Si", 0.0, 0.0, 0.2125], ["Si", 0.1667, 0.3333, 0.2125], ["Si", 0.3333, 0.6667, 0.2125], ["Si", 0.3333, 0.1667, 0.2125], ["Si", 0.5, 0.5, 0.2125], ["Si", 0.6667, 0.8333, 0.2125], ["Si", 0.5, 1.0, 0.2125], ["Si", 0.6667, 0.3333, 0.2125], ["Si", 0.8333, 0.6667, 0.2125], ["Si", 0.8333, 0.1667, 0.2125], ["C", 0.1667, 0.6667, 0.2258], ["C", 0.3333, 0.0, 0.2258], ["C", 0.1667, 0.1667, 0.2258], ["C", 0.3333, 0.5, 0.2258], ["C", 0.5, 0.8333, 0.2258], ["C", 0.5, 0.3333, 0.2258], ["C", 0.6667, 0.6667, 0.2258], ["C", 0.8333, 0.0, 0.2258], ["C", 0.6667, 0.1667, 0.2258], ["C", 0.8333, 0.5, 0.2258], ["C", 0.0, 0.8333, 0.2258], ["C", 0.0, 0.3333, 0.2258], ["H", 0.1667, 0.6667, 0.2483], ["H", 0.3333, 0.0, 0.2483], ["H", 0.1667, 0.1667, 0.2483], ["H", 0.3333, 0.5, 0.2483], ["H", 0.5, 0.8333, 0.2483], ["H", 0.5, 0.3333, 0.2483], ["H", 0.6667, 0.6667, 0.2483], ["H", 0.8333, 0.0, 0.2483], ["H", 0.6667, 0.1667, 0.2483], ["H", 0.8333, 0.5, 0.2483], ["H", 0.0, 0.8333, 0.2483], ["H", 0.0, 0.3333, 0.2483], ["O", 0.5027, 0.3386, 0.9156], ["O", 0.4865, 0.0299, 0.7907], ["O", 0.6391, 0.3333, 0.6142], ["Ba", 0.1478, 0.1429, 0.9208], ["Ba", 0.8019, 0.5544, 0.8397], ["O", 0.1393, 0.727, 0.7409], ["O", 0.6268, 0.2935, 0.9668], ["Al", 0.4352, 0.7595, 0.6755], ["O", 0.7806, 0.8516, 0.7161], ["O", 0.8952, 0.8263, 0.8579], ["O", 0.1697, 0.3643, 0.7931], ["O", 0.3014, 0.4006, 0.7069], ["Al", 0.4879, 0.195, 0.7878], ["O", 0.7121, 0.3295, 0.8729], ["O", 0.149, 0.828, 0.9653], ["O", 0.9007, 0.3595, 0.6607], ["O", 0.0264, 0.9244, 0.7602], ["O", 0.448, 0.6063, 0.6638], ["O", 0.4736, 0.4846, 0.611], ["Al", 0.5504, 0.0414, 0.7552], ["O", 0.0034, 0.984, 0.9654], ["Al", 0.7523, 0.8396, 0.8409], ["Al", 0.0991, 0.3751, 0.8783], ["O", 0.1716, 0.44, 0.6586], ["O", 0.8271, 0.9789, 0.8158], ["Ba", 0.1555, 0.1949, 0.7463], ["Al", 0.7277, 0.4037, 0.7705], ["O", 0.6078, 0.2306, 0.7555], ["O", 0.3377, 0.6467, 0.6116], ["Al", 0.679, 0.4116, 0.9025], ["Al", 0.9675, 0.5604, 0.7308], ["O", 0.6501, 0.4924, 0.7525], ["Ba", 0.1516, 0.5816, 0.7959], ["O", 0.5045, 0.4894, 0.966], ["Al", 0.4539, 0.464, 0.684], ["O", 0.3345, 0.171, 0.6116], ["Al", 0.3323, 0.5092, 0.6327], ["O", 0.6768, 0.9936, 0.7465], ["Al", 0.5123, 0.8267, 0.9514], ["O", 0.4067, 0.3435, 0.6565], ["O", 0.3458, 0.6935, 0.9654], ["Ba", 0.1782, 0.6838, 0.9207], ["Al", 0.7915, 0.7232, 0.6962], ["O", 0.2103, 0.3004, 0.8743], ["Al", 0.3676, 0.0617, 0.7015], ["O", 0.0218, 0.8254, 0.9153], ["Al", 0.6285, 0.399, 0.7194], ["Ba", 0.6655, 0.127, 0.6496], ["O", 0.8324, 0.6726, 0.6123], ["Al", 0.0167, 0.3597, 0.6322], ["O", 0.1829, 0.9973, 0.7094], ["O", 0.0103, 0.496, 0.6119], ["O", 0.8151, 0.9007, 0.9091], ["Al", 0.2154, 0.4946, 0.6951], ["O", 0.9299, 0.6982, 0.7136], ["O", 0.0175, 0.4987, 0.9652], ["O", 0.7017, 0.0986, 0.911], ["Ba", 0.443, 0.5015, 0.7855], ["Al", 0.7247, 0.9781, 0.7113], ["Al", 0.682, 0.1803, 0.9448], ["O", 0.9806, 0.9777, 0.6137], ["O", 0.3693, 0.6999, 0.7658], ["Al", 0.4937, 0.3354, 0.9518], ["O", 0.5932, 0.9143, 0.6846], ["O", 0.1708, 0.3477, 0.6126], ["O", 0.3021, 0.7732, 0.6574], ["O", 0.3416, 0.2187, 0.788], ["Al", 0.0012, 0.3418, 0.9505], ["O", 0.6354, 0.6612, 0.8273], ["Ba", 0.4549, 0.5735, 0.8797], ["O", 0.4741, 0.2474, 0.7078], ["Al", 0.6725, 0.9251, 0.8997], ["O", 0.3357, 0.1833, 0.9647], ["O", 0.3322, 0.6755, 0.7063], ["O", 0.6347, 0.5416, 0.6965], ["O", 0.1403, 0.3179, 0.9647], ["Ba", 0.1509, 0.1131, 0.6563], ["Al", 0.867, 0.7851, 0.8944], ["Ba", 0.0029, 0.6461, 0.6525], ["O", 0.6604, 0.8316, 0.9665], ["O", 0.4778, 0.9857, 0.6126], ["Al", 0.822, 0.2724, 0.8935], ["O", 0.1751, 0.8475, 0.6138], ["Al", 0.076, 0.8536, 0.7325], ["O", 0.8415, 0.6719, 0.9657], ["Ba", 0.764, 0.8239, 0.77], ["O", 0.7772, 0.3501, 0.924], ["O", 0.8574, 0.1536, 0.7013], ["Ba", 0.1105, 0.1519, 0.8249], ["Al", 0.8243, 0.8192, 0.6279], ["O", 0.3682, 0.0434, 0.6639], ["O", 0.8348, 0.1956, 0.9653], ["O", 0.4104, 0.9588, 0.7287], ["Al", 0.4799, 0.3316, 0.625], ["O", 0.013, 0.3362, 0.9138], ["O", 0.1995, 0.5622, 0.875], ["Al", 0.8933, 0.3279, 0.6968], ["O", 0.7988, 0.4077, 0.7133], ["O", 0.8738, 0.1963, 0.6138], ["Al", 0.3212, 0.7639, 0.7366], ["O", 0.5349, 0.0058, 0.9633], ["Ba", 0.6912, 0.1113, 0.8309], ["Al", 0.3297, 0.9155, 0.636], ["O", 0.0554, 0.4653, 0.7129], ["O", 0.5009, 0.8044, 0.9153], ["O", 0.7454, 0.5932, 0.8929], ["O", 0.6805, 0.8338, 0.6136], ["O", 0.8581, 0.7981, 0.6629], ["O", 0.9245, 0.272, 0.8633], ["Al", 0.99, 0.8228, 0.9517], ["O", 0.6455, 0.8842, 0.8635], ["O", 0.9135, 0.4996, 0.7667], ["O", 0.648, 0.3438, 0.8044]]}, "definitions": "The barrier for holes is the channel's valence edge less the insulator's, and that for electrons is the insulator's conduction edge less the channel's. By our own rule, the glass's valence edge passes over one filled level for every 20 anions, which in oxides usually puts it 0.2 to 0.7 eV under the highest, and with nitrogen can put it further. Its conduction edge passes over up to as many empty levels that are spread over fewer than ten atoms.", "run_times": ["r²SCAN and HSE06 on the channel's crystal (8 atoms): 8 s on 16 vCPUs (Intel Xeon).", "melt, quench and vibrations of the glass with PET-MAD, 6 runs (113 atoms): 2,068 to 2,404 s each on 4 vCPUs (AMD EPYC).", "r²SCAN relaxation of the glass in the DFT code, 6 runs (113 atoms): 82 to 566 s each on 16 vCPUs (AMD EPYC, Intel Xeon).", "levels of the glass in the DFT code, once with HSE06 and twice with dielectric-dependent PBE0, 6 runs (113 atoms): 191 to 812 s each on 16 vCPUs (AMD EPYC, Intel Xeon).", "melt and quench of the insulator on the channel with PET-MAD, 10 runs (281 atoms): 620 to 1,746 s each on 16 vCPUs (AMD EPYC, Intel Xeon).", "r²SCAN relaxation of the stack in the DFT code, 10 runs (377 atoms): 196 to 502 s each on 16 vCPUs (Intel Xeon)."]}